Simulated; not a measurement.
{"molecule": "La(OH)", "what": "The cross section and rate for the ionisation of hydroxolanthanum by electrons, with its polarisability, in the gas", "formula": "HLaO", "ligands": {"OH": "hydroxo"}, "about": "Each species is calculated as one molecule in vacuum, in its lowest form found. Molecules are chosen to fill series, and some have never been made.", "series": ["The ions of M(OH), in the gas", "The ions of LaX, in the gas", "The ions of La(OH)ₙ, in the gas"], "method": {"structure": "The lowest form found of the neutral, a singlet, from starts that the learned potential OrbMol-v2 proposed. It was relaxed in ωB97X-D3(BJ), in PySCF.", "cross_section": "The binary-encounter-Bethe (BEB) model of Kim and Rudd (Phys. Rev. A 50, 3954), a formula with no fitted constant, on the binding and kinetic energies of Hartree–Fock orbitals from PySCF 2.15.1. Those are in def2-TZVP. The level with the largest share (100%) of the orbital that ωB97X-D3(BJ)'s ion lacks is moved to ωB97M-V's vertical ionisation energy, as is any that lies above that, and the others keep Hartree–Fock's energies, which are often too deep. The rates depend strongly on those levels, so they're rougher than the peak. It's the total over all the ions that a collision gives, but leaves out excitation followed by autoionisation. Orbitals of like energies are listed together. Atoms beyond Ne have that basis uncontracted, and SBKJC core potentials, after Huo and Kim (Chem. Phys. Lett. 319, 576). Ionisation from those cores is left out.", "on_G₀W₀'s_levels": "The same sum, on ωB97X-D3(BJ)'s orbitals in that basis, with their binding energies from PySCF's G₀W₀ (density-fitted, by analytic continuation), and with no level moved. Each estimates a band of the photoelectron spectrum, without spin–orbit coupling, though beyond about 20 eV a real band often breaks up into satellites. Levels that DFT puts deeper than 40 eV only keep DFT's energies, and are marked so. A level's make-up is Löwdin's, in the free atoms' orbitals.", "dipole_and_polarisability": "ωB97M-V without its VV10 term, in PySCF, with all electrons in x2c-TZVPPall and diffuse functions. The polarisability is the electronic part alone, from the dipole in small static fields."}, "checks_against_measurements": ["On 1 measured peak cross section of a transition metal's compound, BEB on Hartree–Fock's levels is off by 0.30 Å² (2.0%), but that is too few to judge. BEB on G₀W₀'s levels is off by 9.7%.", "The rates, and the cross sections away from the peak, aren't checked.", "On 23 measured first photoelectron bands of transition metals' compounds (mostly closed shells), G₀W₀ is off by a mean of 0.25 eV (2.6%) and at most 0.7 eV, which passes the limit of 5% that was set beforehand. Their deeper levels aren't checked.", "On 16 measured polarisabilities (of hydrides, halides, three metallocenes and OsO4), ωB97M-V is off by a mean of 0.31 Å³ (3.6%), which passes the limit of 6% that was set beforehand, as do its trends. It had no case like this one, so this counts as unchecked."], "doubts": ["Some of these results are doubtful; see the notes after them."], "vertical_ionisation_energy_eV": {"ωB97M-V": 5.34, "PBE0-D3(BJ)": 5.33, "r²SCAN-D4": 5.34, "B2GP-PLYP-D3(BJ)": 5.44, "CCSD(T)": 5.54}, "Hartree–Fock_orbitals_[binding_eV,kinetic_eV,electrons]": [[4.9, 6.6, 2, "moved to the ionisation energy"], [13.4, 55.4, 4], [17.2, 54.1, 2], [28.5, 32.3, 2], [28.8, 24.5, 4], [35.7, 67.0, 2], [49.9, 17.4, 2], [558.8, 794.4, 2]], "BEB_cross_section_Å²": {"8 eV": 3.45, "10 eV": 5.24, "12 eV": 6.42, "15 eV": 7.6, "20 eV": 8.84, "30 eV": 9.7, "50 eV": 9.88, "70 eV": 9.41, "100 eV": 8.52, "200 eV": 6.27, "500 eV": 3.53, "1000 eV": 2.11}, "its_peak": {"eV": 42, "Å²": 9.95}, "BEB_rate_coefficient_for_Maxwellian_electrons_m³_per_s": {"kT = 2 eV": {"value": 6.9e-15, "with_the_methods'_highest_and_lowest_ionisation_energies": [5.8e-15, 7e-15]}, "kT = 3 eV": {"value": 2.1e-14, "with_the_methods'_highest_and_lowest_ionisation_energies": [1.9e-14, 2.2e-14]}, "kT = 5 eV": {"value": 5.9e-14, "with_the_methods'_highest_and_lowest_ionisation_energies": [5.3e-14, 5.9e-14]}, "kT = 10 eV": {"value": 1.4e-13, "with_the_methods'_highest_and_lowest_ionisation_energies": [1.3e-13, 1.4e-13]}}, "on_G₀W₀'s_levels": {"G₀W₀_levels_[binding_eV,kinetic_eV,electrons,make-up]": [[5.4, 7.6, 2, "87% La 6s"], [11.7, 55.9, 4, "90% O 2p"], [15.7, 56.0, 2, "63% O 2p"], [25.9, 38.1, 2, "69% La 5p"], [26.6, 24.6, 4, "100% La 5p"], [30.4, 61.7, 2, "62% O 2s, 22% La 5p"], [45.0, 17.5, 2, "98% La 5s", "DFT's"], [522.5, 793.9, 2, "100% O 1s", "DFT's"]], "BEB_cross_section_Å²": {"8 eV": 3.07, "10 eV": 4.76, "12 eV": 5.94, "15 eV": 7.36, "20 eV": 8.8, "30 eV": 9.95, "50 eV": 10.4, "70 eV": 10.0, "100 eV": 9.13, "200 eV": 6.76, "500 eV": 3.82, "1000 eV": 2.29}, "its_peak": {"eV": 46, "Å²": 10.4}, "BEB_rate_coefficient_for_Maxwellian_electrons_m³_per_s": {"kT = 2 eV": 6.2e-15, "kT = 3 eV": 2e-14, "kT = 5 eV": 5.6e-14, "kT = 10 eV": 1.4e-13}, "agreement": "Its first level, at 5.43 eV, is 2% above ωB97M-V's vertical ionisation energy without its spin–orbit shift. Its peak is 5% above that on Hartree–Fock's levels, and its rate at kT = 3 eV is 8% below theirs."}, "in_ωB97M-V": {"dipole_moment_D": 0.31, "mean_polarisability_Å³": 27.6}, "atoms_in_ωB97X-D3(BJ)_Å": "La 0.000 0.000 0.000; O -0.873 -1.743 0.767; H -1.276 -2.538 1.112", "notes_on_the_results": {"doubts": ["The lowest state of La(OH)⁺ at the neutral's structure differs from the neutral's by more than one electron's orbital, so a spectrum's first strong band may be another's."]}, "run_times": ["ωB97X-D3(BJ) relaxations of a neutral species, with its vibrations, and its single points in four functionals and with spin–orbit coupling, and its ions at that structure, its Hartree–Fock orbitals and its dipole in small fields, in PySCF (3 atoms): 331 s on 4 vCPUs (AMD EPYC).", "a repeat of a neutral's Hartree–Fock orbitals, in PySCF (3 atoms): 5 s on 16 vCPUs (AMD EPYC).", "ωB97X-D3(BJ) single points of a neutral and its cation, with the neutral's Hartree–Fock orbitals and G0W0 levels, in PySCF (3 atoms): 17 s on 4 vCPUs (AMD EPYC)."]}